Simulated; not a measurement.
{"fragment": "Al(CH3CH(CH2)CH3)(N(CH3)2)", "formula": "AlC6H15N", "abbreviations": {"CH3CH(CH2)CH3": "isobutyl, C4H9"}, "face": "Al₃Sc(111)", "about": "Part of a network of reactions for the thermal atomic layer deposition of Al3Sc on itself. The slab was cut from the crystal at rev-vdW-DF2's lattice (a = 4.094 Å), and is 7.3 Å thick, with its lowest 50% of atoms held and Al and Sc outermost. In rev-vdW-DF2 it had the lowest surface energy of 9 endings of 5 low-index faces that aren't polar, each in its smallest cell, at chemical potentials midway between those of the film's equilibria with its two neighbouring solids. In rev-vdW-DF2's tests of this slab with Cl, CO and an adatom, a finer k-mesh than the energies' moved an energy of adsorption by up to 0.03 eV (2.3%), a wider cell (where the site was the same) by 0.04 eV (2.8%), and more held layers by 0.11 eV (7.6%), where the percentages are of those energies' mean size.", "method": "Plane-wave PAW DFT. rev-vdW-DF2 made the structures and vibrations, from starts that learned potentials proposed, and r²SCAN+rVV10, optB88-vdW and RPBE are single points on those structures. optB88-vdW is close kin to rev-vdW-DF2, so their agreement shows little, and RPBE has no dispersion, so it binds large fragments too weakly. A star marks what is adsorbed. Each fragment is alone in its cell on a clean face, where a film that grows is crowded and rough. Energies are electronic, with no zero-point energy unless they say so. The slab is Al48Sc16, with its lowest 32 atoms held, in a cell of 1.16 nm² by 27.5 Å, with a dipole correction. Its k-mesh is 2×2 shifted for structures and 3×3 shifted for energies, which are extrapolated from a Gaussian smearing of 0.2 eV. Each energy had a search for lower electronic states. rev-vdW-DF2's also tested for a magnet, and the other methods have spin only where it found one. Free molecules and solids were relaxed in rev-vdW-DF2 too, in cells and meshes of their own, and each method has one cutoff for them and the slab. Atoms count as bonded within 1.22 times the sum of their covalent radii plus 0.1 Å, and hollows of different stacking aren't told apart. Wavenumbers are with the slab held still, so by the reduced mass the stretch of a bond to one of its atoms is too low, by up to about half where that atom is much the lighter.", "search": "The learned potential PET-MAD relaxed 64 starts, which were made by docking it at random sites. It then tried 32 changes to the lowest. Another learned potential relaxed 96 more starts. DFT relaxed 5 of the proposed structures.", "known_errors": ["Against 9 binding energies of H, O and small molecules on Ru, Rh and Ir, derived from measurements, the mean absolute error was 0.33 eV (29% of the mean size) in rev-vdW-DF2, 0.49 (43%) in r²SCAN+rVV10, 0.33 (29%) in optB88-vdW and 0.29 (25%) in RPBE. In rev-vdW-DF2, all of them were too strong. RPBE's error is mostly that of NH₃ and two alkanes, which it binds too weakly or not at all. In rev-vdW-DF2, 7 differences between them of over 0.2 eV (0.61 on average) were 25% off, and 100% had the right sign. So rev-vdW-DF2 missed our pass mark (0.2 eV and 25%, with differences under 50% off and 85% right in sign). Trends between faces are barely tested. No measured case had a halogen, a precursor or a large ligand, or was on Mo or a compound.", "In all 26 whole reactions that were checked against tabulated enthalpies (of metal halides, carbonyls and RuO₄), all four methods put the way from the gaseous precursor to the film too far uphill, by a mean 1.6 to 1.9 eV a molecule (47% to 57% of the mean size). Their spread doesn't show this error, and how it's shared among the steps is unknown.", "A random 75 early fragments were searched again, about three times as hard and from another seed. In rev-vdW-DF2 that found a state over 0.1 eV lower (3% of a mean formation energy) in 6 of them, by at most 0.8 eV. The larger ones among them had had about 50 to 65 starts on PET-MAD, where later ones have 112."], "first_starts_that_became_something_else_on_PET-MAD": {"Al(N(CH3)2)* + CH3CH(CH2)CH3*": 3}, "formation_energy_eV": {"reaction": "Al(solid) + 6 CH4(g) + NH3(g) → Al(CH3CH(CH2)CH3)(N(CH3)2)* + 6 H2(g)", "rev-vdW-DF2": 2.54, "r²SCAN+rVV10": 3.06, "optB88-vdW": 2.27, "RPBE": 4.77, "range": "2.50 eV, 79% of their mean size (0.79 eV without RPBE)", "signs": "agree"}, "in_rev-vdW-DF2": {"bonded": "Al to 2 Al and 1 Sc; N to 1 Sc", "bonds_to_the_slab_Å": {"Al1–Al(s)": [2.63, 2.67], "Al1–Sc(s)": [2.89], "N19–Sc(s)": [2.33]}, "own_bonds_Å": {"Al1–C2": 1.99, "C2–C5": 1.54, "C5–C7": 1.53, "C5–C11": 1.53, "Al1–N19": 1.93, "C15–N19": 1.48, "N19–C20": 1.48}, "bader_charge_e": -0.04, "bader_charges_e": {"Al1": 1.56, "C2": -0.66, "C5": 0.08, "C7": -0.01, "C11": 0.03, "C15": 0.3, "N19": -1.38, "C20": 0.3}, "work_function_eV": {"clean": 4.43, "with_it": 3.96}, "d_band_centre_of_the_bonded_atoms_when_clean_eV": 1.95, "largest_move_of_a_slab_atom_Å": 0.28, "wavenumbers_cm-1": "31 40 62 74 82 102 124 145 167 174 190 239 244 258 263 277 323 339 379 407 431 521 615 627 801 881 896 934 935 994 1022 1045 1075 1091 1125 1139 1150 1180 1201 1293 1298 1323 1356 1382 1383 1409 1417 1425 1431 1434 1434 1443 1449 1454 2817 2833 2859 2866 2885 2909 2916 2922 2926 2941 2972 2974 2978 2985 2998", "poses_and_their_eV_above_it_on_the_structures_mesh": [["Al to 2 Al and 1 Sc; N to 1 Sc", 0.0], ["Al to 2 Al and 1 Sc; N to 1 Sc", 0.03]], "structure_Å": "Al1 0.00 0.00 2.03; C2 0.15 1.18 3.62; H3 0.79 0.66 4.36; H4 -0.87 1.20 4.07; C5 0.65 2.62 3.44; H6 0.12 3.07 2.57; C7 2.15 2.67 3.14; H8 2.49 3.70 2.92; H9 2.74 2.29 3.98; H10 2.40 2.01 2.27; C11 0.33 3.50 4.66; H12 -0.75 3.53 4.85; H13 0.67 4.54 4.50; H14 0.83 3.11 5.56; C15 1.09 -2.41 3.12; H16 2.02 -2.05 2.67; H17 1.11 -3.52 3.08; H18 1.07 -2.11 4.19; N19 -0.08 -1.89 2.39; C20 -1.30 -2.31 3.12; H21 -2.20 -1.87 2.67; H22 -1.25 -2.01 4.18; H23 -1.41 -3.41 3.09; Sc(s) -0.09 -2.13 0.08; Al(s) 1.48 0.34 -0.12; Al(s) -1.64 0.37 -0.05"}, "run_times": ["a search for a fragment's poses with the learned potential PET-MAD (87 atoms): 343 s on 16 vCPUs (AMD EPYC).", "relaxations with a learned potential, and not DFT (87 atoms): 20 s on one shared H100.", "rev-vdW-DF2 relaxation of a slab, 6 runs (64 to 87 atoms): 17 to 350 s each on 16 vCPUs (AMD EPYC, Intel Xeon).", "rev-vdW-DF2 single point on a slab, with a search for lower electronic states, 3 runs (64 to 87 atoms): 16 to 157 s each on 16 vCPUs (AMD EPYC).", "r²SCAN+rVV10 single point on a slab, with a search for lower electronic states, 2 runs (64 to 87 atoms): 87 to 254 s each on 16 vCPUs (AMD EPYC, Intel Xeon).", "optB88-vdW single point on a slab, with a search for lower electronic states, 2 runs (64 to 87 atoms): 23 to 30 s each on 16 vCPUs (AMD EPYC).", "RPBE single point on a slab, with a search for lower electronic states, 2 runs (64 to 87 atoms): 19 to 25 s each on 16 vCPUs (AMD EPYC).", "rev-vdW-DF2 force constants of an adsorbate by finite differences in the DFT code, 4 runs (87 atoms): 301 to 826 s each on 16 vCPUs (AMD EPYC, Intel Xeon)."]}